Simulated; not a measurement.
{"formula": "Sr2PdSi3", "space_group": "P6/mmm", "property": "plasma frequency and Fermi velocity", "method": {"name": "r²SCAN", "program": "The DFT code and BoltzTraP2 26.3.1", "known_error": "In our tests on 28 metals, its plasma frequencies missed the measured ones by 13% in the median and were mostly too high, most of all in the magnets Fe and FeSn, at 1.7 and 2.6 times the measured."}, "notes": ["BoltzTraP2 interpolated the bands from 450 irreducible k-points. The sums over the Fermi surface are at 300 K, without spin–orbit coupling. The plasma frequency is Drude's, unscreened. All electrons are taken to have one mean free path λ, which isn't calculated. Correlations that make electrons heavier are left out."], "structure": {"cell": {"a": 8.354, "c": 4.578}, "sites": [["Sr", "1a", 0, 0, 0], ["Sr", "3f", 0.5, 0, 0], ["Pd", "2d", "1/3", "2/3", 0.5], ["Si", "6m", 0.1651, 0.3302, 0.5]], "relaxed_in": "r²SCAN", "starting_structure": "a calculated one, made by putting other elements into a structure from the Materials Project or the Crystallography Open Database and relaxing it with the learned potential PET-OMat"}, "values": {"plasma_frequency_eV": 2.95, "rms_fermi_velocity_1e5_m_per_s": 4.79, "resistivity_times_mean_free_path_1e-16_ohm_m2": 29.8, "lowest_plasma_frequency_eV": 2.91, "highest_plasma_frequency_eV": 3.03, "resistivity_times_mean_free_path_along_best_axis_1e-16_ohm_m2": 22.7, "resistivity_times_mean_free_path_along_worst_axis_1e-16_ohm_m2": 35.3}, "ground_state": {"method": "r²SCAN", "program": "dft", "energy_above_hull_meV_per_atom": 0, "magnetic_order": "none"}, "notes_on_the_results": {"notes": ["The plasma frequency is 2.91 eV in the ab plane and 3.03 along c, with a root mean square of 2.95. On their own k-mesh, these sums have 0.34 states per eV and atom at the Fermi level.", "The resistivity times λ is 35.3 × 10⁻¹⁶ Ω m² in the ab plane and 22.7 along c, with a harmonic mean of 29.8."]}, "run_times": {"this_property": ["r²SCAN single point with band energies (12 atoms, 225 k-points, bands at 42 k-points): 19 s on 4 vCPUs (AMD EPYC).", "r²SCAN single point with band energies, 6 runs (12 atoms, 225 k-points): from 10 s (bands at 80 k-points) to 18 s (bands at 450 k-points) on 16 vCPUs (AMD EPYC), summing to 85 s.", "BoltzTraP2, band interpolation and Boltzmann transport, 4 runs (12 atoms, 8 bands): from 3 s (42 irreducible k-points) to 6 s (450 irreducible k-points) on 4 vCPUs (Intel Xeon), summing to 18 s.", "Together these used 25 vCPU-minutes."]}}